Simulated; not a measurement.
{"formula": "Y2Pt3Sn5", "space_group": "Ibam", "property": "orbital make-up of the electronic states", "method": {"name": "r²SCAN, with Löwdin's projections of the states", "program": "our DFT code", "known_error": "In our tests on 61 crystals, our DFT code and VASP agreed within 0.05 eV on a centre and 1 point on a share nine times in ten, but another choice of orbitals often changes a share by 10 to 60% of itself, and typically moves a centre by 0.1 eV, or by 0.3 for an early metal's d and 0.7 for a metal's p."}, "notes": ["Our DFT code projects the states on free atoms' orbitals, made orthogonal by Löwdin's method, and our own script averages over energy, so counts and shares are approximate.", "A shell's centre is the mean energy of the middle 80% of its filled states, over all its element's atoms, and its marks are the means around their 10% and 90% points. Its count includes its share of the bonds, so a formally empty shell has one too.", "Energies are from the Fermi level, and states are counted down to −12 eV, or −17 for Y 4d, Sn 5s and Sn 5p. A shell may have gaps between its marks, so its centre is a mean and needn't be a level. Weight in a distant band can pull a mark far out, and the centre too.", "Densities of states are of both spins, and are converged to about 5%, except beside narrow peaks and in dips. Those at the Fermi level are averaged over about 0.1 eV, so beside a steep edge they take in its tail.", "The rest of the states lies in shells that aren't named, such as most elements' outer s, or in no orbital, as between the atoms. Most metals' empty p shells aren't projected on, so their neighbours' counts and shares take in part of that weight.", "The d shell of Y is wide enough to take in part of the neighbours' states, so its weight in the filled states and at the Fermi level can be too high.", "These states are calculated without spin–orbit coupling, which would split Pt 5d and Sn 5p.", "The remaining notes are on the crystal's structure and ground state.", "r²SCAN puts grey tin, the reference for Sn, about 0.1 eV per atom too far below white tin, the metal (against the real difference in Mehl et al., arXiv:2010.07168). So a metal's formation energy can be about 0.1 eV too high for each Sn atom, as our fit to measured intermetallics also finds, with a wide scatter. That changes its energy above the hull only where elemental Sn is a competing phase."], "structure": {"cell": {"a": 11.009, "b": 12.359, "c": 6.692}, "sites": [["Y", "8j", 0.2194, 0.3513, 0], ["Pt", "4a", 0, 0, 0.25], ["Pt", "8j", 0.1116, 0.6425, 0], ["Sn", "4b", 0.5, 0, 0.25], ["Sn", "8g", 0, 0.2241, 0.25], ["Sn", "8j", 0.1648, 0.0848, 0]], "relaxed_in": "r²SCAN", "starting_structure": "a guess, made by putting other elements into a known structure and scaling its cell"}, "values": {"filled_shells": {"Y 4d": {"electrons_per_atom": 2.1, "centre_eV": -2.68, "lower_mark_eV": -7.5, "upper_mark_eV": -0.6}, "Pt 5d": {"electrons_per_atom": 9.0, "centre_eV": -4.21, "lower_mark_eV": -5.8, "upper_mark_eV": -2.4}, "Sn 5s": {"electrons_per_atom": 1.4, "centre_eV": -8.25, "lower_mark_eV": -10.8, "upper_mark_eV": -2.8}, "Sn 5p": {"electrons_per_atom": 2.7, "centre_eV": -3.92, "lower_mark_eV": -7.7, "upper_mark_eV": -1.1}}, "states_at_the_fermi_level_per_eV_per_atom": 0.32, "mean_states_per_eV_per_atom_in_ranges_from_the_fermi_level": {"−1.5 to 0 eV": 0.35, "−0.3 to 0 eV": 0.25, "0 to 0.3 eV": 0.37, "0 to 1.5 eV": 0.58}, "shares_at_the_fermi_level_percent": {"Sn 5p": 34, "Y 4d": 29, "Pt 5d": 18, "Sn 5s": 9, "the rest": 10}, "states_at_the_fermi_level_per_eV_per_atom_of_its_element": {"Y 4d": 0.47, "Pt 5d": 0.19, "Sn 5s": 0.058, "Sn 5p": 0.22}}, "ground_state": {"method": "r²SCAN", "program": "our DFT code", "energy_above_hull_meV_per_atom": 140, "magnetic_order": "none"}, "notes_on_the_results": {"notes": ["Within 1.5 eV of the Fermi level the density of states, per eV and atom and averaged over about 0.1 eV, is highest (0.96) at +1.15 eV. Within 1.5 eV of the Fermi level it is lowest (0.21) at −0.35 eV."]}, "run_times": {"this_property": ["Our DFT code, r²SCAN single point with density of states (20 atoms, 6×6×6 k-mesh, 12×12×12 k-mesh for the density of states): 3.4 min on 16 vCPUs (Intel Xeon)."]}}